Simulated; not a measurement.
{"formula": "Pb2TmPaS6", "space_group": "R3", "property": "relaxed structure and formation energy", "method": {"name": "r²SCAN+rVV10", "program": "our DFT code", "known_error": "On compounds of Pa to Cm in our tests, with or without rVV10, it missed over 50 measured formation enthalpies by 0.07 to 0.08 eV per atom and 147 volumes by 2.2% on average. Its competing phases and elements may have used any of our builds. Put on one zero, their energies agreed within 0.13 meV per atom in nine of ten, but about one magnetic run in fifty ended in another state."}, "notes": ["A learned potential took the relaxation's first steps, and DFT finished it. No distortion of lower symmetry was looked for, except any that an order of spins or orbitals brings, so the crystal may be unstable against one.", "The values with spin–orbit coupling rest on a further run, with no atom moved. All the others leave it out. With Pa to Cm we haven't tested the coupling's effect on the formation energy against measurement, and it can differ much between functionals and between programs.", "The hull is built from a list of measured and predicted phases of these elements, in the same method. Most of those were relaxed by a learned potential and then loosely by DFT, which in a few left the potential's cell as it was.", "A label such as Pb1 counts that element's sites, in the structure's order.", "Our list of phases has no other structure of this formula, so none was compared.", "Few compounds of Pa have been made, so a missing competing phase is likelier than usual.", "Tm is calculated as trivalent, with its 4f electrons held in the core, so their moment and levels are left out. Its PAW file is pslibrary's, regenerated with an added f projector that was set by agreement with VASP.", "Holding 4f in the core leaves false steps in formation energy from one lanthanide to the next. The energy above the hull mostly cancels these steps. A frozen 4f shell overstates the lanthanides' contraction. In our r²SCAN tests against measured cells, insulators' volumes were typically 2% too large with Pr or Nd and 1 to 2% too small with Dy to Tm, against 0.5% too large with Y, La or Lu. Tm's empty 4f level may really lie below the conduction band, and narrow the gap.", "Protactinium has no stable isotope, so this crystal is radioactive.", "In our tests on compounds of Th, Pa and U, spin–orbit coupling's change in the formation energy was up to 0.08 eV per atom more positive in VASP than in our DFT code.", "Without spin–orbit coupling, the gap in r²SCAN+rVV10 of a compound of Pb, Bi or Po can be far wider than the real one, as it is in PbTe and Bi₂Te₃.", "With spin–orbit coupling a gap in r²SCAN+rVV10 is usually too narrow, so it needn't be nearer the real one than the gap without.", "Its values with spin–orbit coupling are our DFT code's without it, plus the changes that VASP finds in r²SCAN, since our DFT code can't add it with our PAW files that hold 4f electrons in the core."], "structure": {"cell": {"a": 7.139, "c": 17.954}, "sites": [["Pb", "3a", 0, 0, 0], ["Pb", "3a", 0, 0, 0.4975], ["Tm", "3a", 0, 0, 0.2097], ["Pa", "3a", 0, 0, 0.7077], ["S", "9b", 0.0701, 0.3436, 0.7834], ["S", "9b", 0.0694, 0.718, 0.2834]], "relaxed_in": "r²SCAN+rVV10", "before_relaxation": {"source": "a calculated one from the Alexandria database", "space_group": "R3", "cell": {"a": 7.175, "c": 18.302}, "sites": [["Pb", "3a", 0, 0, 0], ["Pb", "3a", 0, 0, 0.498], ["Tm", "3a", 0, 0, 0.206], ["Pa", "3a", 0, 0, 0.7042], ["S", "9b", 0.0712, 0.3423, 0.7801], ["S", "9b", 0.0719, 0.7203, 0.2809]]}}, "values": {"formation_energy_eV_per_atom": -1.471, "energy_above_hull_meV_per_atom": 29, "band_gap_eV": 1.8, "gap_is_direct": false, "least_direct_gap_eV": 1.86, "density_g_per_cm3": 6.33, "volume_Å3_per_atom": 26.41, "magnetic_order_without_4f_moments": "none", "formation_energy_with_spin_orbit_eV_per_atom": -1.415, "band_gap_with_spin_orbit_eV": 1.51, "least_direct_gap_with_spin_orbit_eV": 1.6, "dimensions_of_bonding": 3, "is_polar": true, "nearest_neighbours_Å": {"Pa–S": 2.62, "Tm–S": 2.65, "Pb–S": 2.95}, "neighbours": {"Pb1": "6 S (3 at 2.95 and 3 at 2.98 Å)", "Pb2": "6 S (3 at 2.97 and 3 at 2.99 Å)", "Tm": "6 S (3 at 2.65 and 3 at 2.70 Å) [TmS₆ octahedron, angles 86 to 97°]", "Pa": "6 S (3 at 2.62 and 3 at 2.65 Å) [PaS₆ octahedron, angles 86 to 96°]", "S1": "1 Pa at 2.62 Å, 1 Tm at 2.70 Å and 2 Pb at 2.97 and 2.98 Å", "S2": "1 Pa at 2.65 Å, 1 Tm at 2.65 Å and 2 Pb at 2.95 and 2.99 Å"}, "shortest_distances_of_other_pairs_Å": {"Pb–Tm": 3.76, "Pb–Pa": 3.77}, "lowest_mixture_of_other_formulas": [{"formula": "Pa2S5", "space_group": "C2/c", "share_of_atoms": 0.35, "formation_energy_eV_per_atom": -1.776, "structure_is_from": "Alexandria"}, {"formula": "PbTm2S4", "space_group": "Pnma", "share_of_atoms": 0.35, "formation_energy_eV_per_atom": -1.935, "structure_is_from": "the Materials Project"}, {"formula": "PbS", "space_group": "Fm-3m", "share_of_atoms": 0.3, "formation_energy_eV_per_atom": -0.671, "structure_is_from": "the Materials Project"}], "energy_above_that_mixture_meV_per_atom": 29}, "notes_on_the_results": {"notes": ["Through its 6 S, Pb1 shares a face with 1 Tm, edges with 3 Pa, and corners with 6 Pb (Pb–S–Pb 117 to 119°) and 3 Tm. Through its 6 S, Pb2 shares a face with 1 Pa, edges with 3 Tm, and corners with 6 Pb (Pb–S–Pb 117 to 119°) and 3 Pa. Through its 6 S, Tm shares a face with 1 Pb, edges with 3 Pb, and corners with 3 Pb and 6 Pa. Through its 6 S, Pa shares a face with 1 Pb, edges with 3 Pb, and corners with 3 Pb and 6 Tm.", "The formation energy is relative to fcc Pb, hcp Tm (taken without spin, though weak 5d moments would lower that metal by about 25 meV per atom in r²SCAN with 4f frozen), tetragonal Pa and orthorhombic S₈.", "No moments survive from a start with parallel spins.", "The band gap is indirect, from a point near k = (0.14, 0.07, 0.07) to the zone-boundary point k = (0, 0, 1.5). The least direct gap lies at a point near k = (0.11, 0.14, 0.07). Here k is in the reciprocal axes of the conventional cell.", "In VASP's r²SCAN, the gap with spin–orbit coupling is 1.52 eV, against 1.81 eV without it. Its band edges weren't searched for again with spin–orbit coupling, so its gap with that may be too wide."]}, "run_times": {"relaxation_and_ground_state": ["The learned potential PET-OMat, first guess at the structure, which DFT may not use (10 atoms): 8 s on 4 vCPUs (AMD EPYC).", "Our DFT code, r²SCAN+rVV10 single point, 2 runs (10 atoms): 24 s (50 k-points, spin-polarised) and 24 s (162 k-points) on 4 vCPUs (Intel Xeon).", "Our DFT code, r²SCAN+rVV10 relaxation (10 atoms, 50 k-points, 6 steps): 7 s on 16 vCPUs (AMD EPYC).", "Our DFT code, r²SCAN+rVV10 single point with band energies, 3 runs (10 atoms, 50 k-points): from 14 s (bands at 15 k-points) to 28 s (bands at 41 k-points) on 4 vCPUs (Intel Xeon), summing to 61 s.", "Our DFT code, r²SCAN+rVV10 single point with band energies (10 atoms, 50 k-points, bands at 49 k-points): 11 s on 16 vCPUs (Intel Xeon)."]}}